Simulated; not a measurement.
{"material": "amorphous SiO₂/largely crystalline HfO₂ with an oxide layer of 75% Pr and 25% Sr", "family": "dipole layers between amorphous silica and largely crystalline hafnia", "design": {"dopant": "Sr", "codopant": "Pr", "share": 75}, "added_cations_1e14_per_cm2": {"Pr": 5.44, "Sr": 1.81}, "method": "Learned potentials made this structure. NEP89 quenched the two films, and PET-MAD relaxed them, and then, with every mass set to 25 u, melted the middle of the stack at 5000 K, held it at 3200 K for 4.5 ps, cooled it to 1400 K in 9 ps and then to 100 K, and relaxed it. r²SCAN in our DFT code at 500 eV (PAW, Γ point, dipole correction) then relaxed it for up to 12 steps, towards 0.12 eV/Å. Atoms tagged 0 stayed where the potentials put them, and those tagged 2 moved as one body. The undoped stacks' and crystalline oxides' values were calculated beforehand in our DFT code, with the same PAW files. A threshold shift is the vacuum step of a blank, which is the same stack with a layer of HfO₂, less this stack's. The learned potential is poor for open 4f shells, so it melted La in place of Pr, and only the DFT relaxation tells the two apart. There Pr is trivalent, with its 4f electrons held in the core, so their levels are left out of the gap.", "check_against_measurements": "This method missed its check: for six elements, differences between mean shifts were 0.32 V off, where 0.25 was allowed and predicting no change gives 0.44. That supports a large change's direction, and not its size. The other quantities are unchecked. No measured shift was compared for Pr. Measured with Sr alone, in other stacks: the most negative of five caps of unknown dose (Kirsch et al., Applied Physics Letters, 2008), whose shifts were 0.25 to 0.6 V in size (Sivasubramani et al., VLSI Symposium 2007).", "limits": "There is no silicon channel, gate metal or fixed charge, and the layer was put at the interface by hand. The potentials have no explicit long-range electrostatics. PET-MAD's energies favour large dipoles more than r²SCAN's do, so it probably exaggerates differences between layers. The slab's free faces can set its gap. The melt's height is fixed by an assumed volume for each oxide, which the added thickness mostly repeats.", "note": "This is one small glass. Its step scatters from glass to glass by 0.6 to 1.2 V, depending on the layer, so only the mean of many is a prediction. A state's shares are as our DFT code divides it among the atoms, and another division would give other shares.", "caution": "Some of these results are doubtful; see the notes after them.", "zero_of_the_shifts": "The blank only adds HfO₂ to HfO₂, which should shift nothing, yet its vacuum step lies 0.26 ± 0.05 V from that of the stack with no layer, for an unknown cause. So the zero of these shifts is unsure by about that much, and those from the blank were mostly more negative than the measured ones.", "threshold_shift_of_all_cells_V": {"mean": -0.801, "standard_error": 0.067, "cells": 128, "mean_from_the_stack_with_no_layer": -0.536}, "r2SCAN": {"vacuum_step_hafnia_less_silica_eV": -1.708, "slab_gap_eV": 3.41, "highest_filled_state_shares": {"O": 0.95, "Si": 0.04, "Hf": 0.0, "Sr": 0.01, "Pr": 0.0}, "lowest_empty_state_shares": {"O": 0.44, "Si": 0.0, "Hf": 0.34, "Sr": 0.0, "Pr": 0.22}, "threshold_shift_V": 0.246, "largest_force_left_eV_per_angstrom": 0.078, "dopants": {"Pr": {"effective_coordination_number": 5.93, "oxygen_bond_angstrom": 2.45, "share_of_its_oxygens_on_Si": 0.29, "share_of_its_oxygens_on_Hf": 0.79}, "Sr": {"effective_coordination_number": 5.96, "oxygen_bond_angstrom": 2.607, "share_of_its_oxygens_on_Si": 0.54, "share_of_its_oxygens_on_Hf": 0.46}}, "Si_O_Si_bridges": 43, "oxygens_on_one_Si": 10, "O_O_bonds": 0}, "structure_from_the_learned_potentials": {"cell_angstrom": [10.5, 10.5, 29.0], "elements": "O Si O O O O O O O O O O O Si Si Si O O Si Si O O O O Si Si O Si Si O Si O Si O O O O Si O Si Si O O O Si O O O O O Si O O O O O O O Si O Si O Si O O Si Si Si Si O O O Hf O O Hf Hf O O O O O O O O O O O O Hf O O O Hf O Hf O O O O O O Hf O Hf O O Hf Hf Hf O O Hf O O O Hf Hf O O O O Hf O Hf Hf O Hf O Hf O Hf O O Hf Hf O O O Hf O O O Hf O Sr Pr O O O Sr Pr O Pr O O O O Pr Pr O O Pr", "tags": "0110011100010000110011011111000110010011100000101001011000011110001100111112112222211121222111121121222111221121222211221121212211222112221112121111111111111111111", "positions_angstrom": [[9.02, 7.674, 5.896], [8.729, 8.468, 13.5], [3.621, 7.776, 10.271], [6.569, 7.898, 8.506], [5.704, 0.952, 7.548], [4.093, 0.836, 13.869], [3.362, 7.395, 15.01], [2.602, 1.608, 9.676], [7.184, 9.766, 5.959], [5.627, 4.313, 5.33], [6.888, 3.154, 7.215], [1.532, 3.498, 11.146], [9.786, 10.264, 5.856], [10.114, 6.482, 6.235], [3.222, 9.884, 6.177], [6.782, 3.162, 5.587], [10.055, 7.902, 12.7], [7.934, 9.694, 12.652], [4.653, 4.762, 6.596], [9.652, 3.538, 5.871], [5.726, 6.263, 10.327], [1.086, 7.185, 10.581], [3.261, 10.345, 7.729], [5.779, 2.644, 9.633], [3.304, 6.34, 13.771], [2.156, 7.888, 9.59], [1.824, 9.486, 9.593], [0.599, 6.833, 12.082], [9.175, 4.836, 8.493], [6.327, 1.685, 5.096], [5.993, 0.391, 6.024], [7.401, 9.969, 10.01], [2.497, 0.815, 13.704], [0.166, 2.249, 5.73], [3.303, 5.57, 6.172], [1.873, 6.648, 13.043], [5.41, 5.811, 7.562], [2.508, 6.942, 6.589], [1.703, 1.974, 14.556], [5.636, 2.431, 11.263], [7.9, 8.596, 9.252], [2.224, 7.022, 8.181], [3.272, 8.268, 6.096], [9.987, 6.098, 7.827], [8.67, 9.215, 6.387], [1.891, 0.118, 5.555], [8.414, 7.553, 10.334], [4.352, 3.371, 7.433], [6.095, 0.906, 11.689], [10.084, 5.055, 5.424], [0.534, 0.724, 6.259], [9.653, 2.865, 12.164], [1.067, 7.062, 5.877], [1.965, 1.038, 12.173], [6.313, 3.492, 12.247], [8.748, 9.251, 8.009], [8.274, 3.358, 5.015], [9.363, 3.619, 7.454], [5.638, 2.512, 8.021], [4.015, 2.598, 11.611], [6.792, 9.954, 11.485], [4.458, 6.747, 12.621], [10.464, 3.926, 11.318], [4.597, 10.316, 5.456], [0.81, 0.624, 7.888], [6.348, 6.304, 8.762], [2.518, 2.218, 11.166], [4.857, 7.399, 11.197], [2.168, 0.381, 8.778], [7.698, 5.417, 8.757], [7.73, 7.288, 13.944], [9.744, 4.281, 9.896], [4.695, 1.116, 17.758], [8.302, 1.894, 18.104], [8.812, 10.117, 18.965], [2.042, 0.819, 23.552], [2.065, 9.804, 19.694], [7.143, 5.668, 19.175], [3.791, 7.218, 23.984], [3.791, 10.025, 23.925], [7.29, 10.027, 23.932], [7.293, 1.968, 23.983], [3.791, 4.776, 23.93], [2.029, 7.723, 18.498], [7.351, 3.414, 20.418], [1.882, 4.745, 18.623], [9.031, 4.822, 21.976], [0.124, 3.505, 20.306], [9.04, 7.544, 22.169], [9.04, 0.822, 23.555], [5.54, 10.07, 21.971], [10.226, 0.802, 16.342], [3.731, 3.587, 20.373], [5.534, 8.121, 19.222], [9.208, 7.945, 17.507], [2.042, 6.07, 23.557], [3.374, 10.104, 16.843], [5.614, 2.71, 18.625], [9.03, 10.071, 21.97], [1.081, 10.091, 17.916], [7.289, 4.778, 23.938], [5.54, 4.822, 21.975], [5.542, 0.82, 23.556], [3.729, 8.661, 20.286], [5.607, 4.401, 19.747], [0.377, 8.802, 20.367], [3.791, 1.966, 23.982], [0.292, 3.406, 22.457], [1.931, 0.999, 16.404], [2.387, 6.313, 19.71], [2.039, 4.818, 21.974], [9.256, 4.502, 17.757], [3.793, 8.656, 22.454], [2.042, 2.291, 22.165], [5.541, 7.543, 22.171], [2.039, 10.066, 21.969], [0.545, 4.391, 16.902], [8.985, 4.723, 19.795], [0.289, 10.026, 23.922], [0.292, 7.218, 23.982], [5.676, 10.194, 18.969], [7.889, 1.57, 15.084], [0.292, 8.655, 22.452], [10.117, 6.314, 19.801], [7.291, 3.411, 22.459], [10.155, 1.008, 18.412], [7.293, 7.22, 23.985], [3.792, 3.407, 22.456], [0.807, 1.038, 20.041], [8.183, 2.99, 16.399], [0.293, 1.967, 23.981], [9.04, 6.072, 23.56], [5.544, 2.294, 22.17], [9.33, 9.291, 14.767], [9.202, 8.101, 19.474], [5.542, 6.071, 23.56], [9.041, 2.295, 22.168], [0.29, 4.776, 23.928], [7.273, 8.374, 20.258], [1.984, 2.757, 19.672], [4.406, 6.182, 19.459], [2.041, 7.54, 22.167], [9.922, 3.444, 15.501], [7.291, 8.66, 22.456], [3.616, 4.831, 14.201], [7.726, 5.67, 11.866], [4.616, 9.308, 15.116], [5.875, 0.408, 16.278], [3.154, 1.062, 19.204], [0.757, 6.042, 16.007], [7.564, 6.348, 16.486], [9.807, 1.384, 13.927], [10.323, 5.391, 12.069], [7.145, 0.91, 20.122], [3.561, 2.246, 16.502], [1.141, 2.46, 17.76], [1.959, 10.029, 14.572], [6.698, 4.144, 15.869], [1.084, 8.178, 16.241], [7.969, 9.983, 16.592], [5.695, 8.734, 11.629], [6.011, 8.05, 17.32], [4.994, 3.11, 14.513]]}, "structure_after_r2SCAN": {"cell_angstrom": [10.5, 10.5, 29.0], "elements": "O Si O O O O O O O O O O O Si Si Si O O Si Si O O O O Si Si O Si Si O Si O Si O O O O Si O Si Si O O O Si O O O O O Si O O O O O O O Si O Si O Si O O Si Si Si Si O O O Hf O O Hf Hf O O O O O O O O O O O O Hf O O O Hf O Hf O O O O O O Hf O Hf O O Hf Hf Hf O O Hf O O O Hf Hf O O O O Hf O Hf Hf O Hf O Hf O Hf O O Hf Hf O O O Hf O O O Hf O Sr Pr O O O Sr Pr O Pr O O O O Pr Pr O O Pr", "tags": "0110011100010000110011011111000110010011100000101001011000011110001100111112112222211121222111121121222111221121222211221121212211222112221112121111111111111111111", "positions_angstrom": [[9.02, 7.674, 5.896], [8.794, 8.611, 13.32], [3.62, 7.781, 10.29], [6.569, 7.898, 8.506], [5.704, 0.952, 7.548], [4.176, 0.896, 13.677], [3.331, 7.673, 14.903], [2.648, 1.692, 9.539], [7.184, 9.766, 5.959], [5.627, 4.313, 5.33], [6.888, 3.154, 7.215], [1.577, 3.617, 11.034], [9.786, 10.264, 5.856], [10.114, 6.482, 6.235], [3.222, 9.884, 6.177], [6.782, 3.162, 5.587], [10.154, 8.06, 12.581], [7.978, 9.821, 12.495], [4.653, 4.762, 6.596], [9.652, 3.538, 5.871], [5.736, 6.289, 10.329], [1.065, 7.181, 10.494], [3.261, 10.345, 7.729], [5.818, 2.706, 9.607], [3.323, 6.515, 13.757], [2.173, 7.9, 9.575], [1.851, 9.507, 9.618], [0.637, 6.908, 12.02], [9.175, 4.836, 8.493], [6.327, 1.685, 5.096], [5.993, 0.391, 6.024], [7.335, 10.027, 9.906], [2.6, 0.944, 13.46], [0.166, 2.249, 5.73], [3.303, 5.57, 6.172], [1.949, 6.78, 12.924], [5.41, 5.811, 7.562], [2.508, 6.942, 6.589], [1.904, 2.214, 14.238], [5.642, 2.497, 11.212], [7.876, 8.628, 9.237], [2.224, 7.022, 8.181], [3.272, 8.268, 6.096], [9.987, 6.098, 7.827], [8.67, 9.215, 6.387], [1.891, 0.118, 5.555], [8.391, 7.63, 10.355], [4.352, 3.371, 7.433], [6.064, 0.971, 11.615], [10.084, 5.055, 5.424], [0.534, 0.724, 6.259], [9.702, 2.908, 12.047], [1.067, 7.062, 5.877], [1.999, 1.095, 11.95], [6.319, 3.565, 12.184], [8.748, 9.251, 8.009], [8.274, 3.358, 5.015], [9.363, 3.619, 7.454], [5.638, 2.512, 8.021], [4.022, 2.723, 11.521], [6.772, 10.033, 11.393], [4.54, 6.803, 12.64], [10.512, 4.018, 11.288], [4.597, 10.316, 5.456], [0.81, 0.624, 7.888], [6.348, 6.304, 8.762], [2.547, 2.334, 11.011], [4.884, 7.441, 11.191], [2.168, 0.381, 8.778], [7.698, 5.417, 8.757], [7.816, 7.41, 13.727], [9.757, 4.369, 9.898], [4.908, 1.495, 17.424], [8.426, 2.206, 17.668], [9.01, 10.546, 18.697], [2.291, 1.309, 23.122], [2.308, 10.214, 19.298], [7.403, 6.058, 18.678], [4.04, 7.708, 23.554], [4.04, 10.515, 23.495], [7.539, 10.517, 23.503], [7.542, 2.458, 23.553], [4.04, 5.266, 23.5], [2.247, 8.094, 18.151], [7.608, 3.869, 19.993], [2.119, 5.123, 18.079], [9.28, 5.312, 21.546], [0.391, 3.962, 19.888], [9.289, 8.033, 21.739], [9.29, 1.311, 23.125], [5.789, 10.56, 21.541], [10.368, 1.148, 16.035], [3.935, 4.105, 19.936], [5.753, 8.527, 18.8], [9.383, 8.391, 17.222], [2.291, 6.56, 23.127], [3.56, 10.441, 16.62], [5.828, 3.072, 18.317], [9.279, 10.561, 21.541], [1.236, 10.481, 17.584], [7.538, 5.268, 23.508], [5.789, 5.312, 21.546], [5.792, 1.31, 23.126], [4.036, 9.159, 19.859], [5.853, 4.844, 19.317], [0.617, 9.246, 19.973], [4.04, 2.456, 23.553], [0.541, 3.896, 22.027], [2.112, 1.331, 16.112], [2.607, 6.6, 19.251], [2.288, 5.308, 21.544], [9.553, 4.714, 17.348], [4.042, 9.146, 22.024], [2.291, 2.781, 21.735], [5.79, 8.033, 21.741], [2.288, 10.556, 21.54], [0.781, 4.725, 16.313], [9.255, 5.135, 19.33], [0.538, 10.515, 23.492], [0.541, 7.708, 23.553], [6.0, 10.582, 18.496], [8.086, 1.779, 14.744], [0.541, 9.145, 22.023], [10.362, 6.732, 19.371], [7.54, 3.901, 22.03], [10.334, 1.419, 18.07], [7.542, 7.709, 23.555], [4.041, 3.897, 22.026], [1.032, 1.476, 19.667], [8.428, 3.279, 15.925], [0.542, 2.456, 23.552], [9.289, 6.562, 23.13], [5.793, 2.783, 21.741], [9.374, 9.465, 14.582], [9.42, 8.534, 19.159], [5.791, 6.561, 23.131], [9.29, 2.785, 21.739], [0.539, 5.266, 23.498], [7.466, 8.732, 19.856], [2.217, 3.163, 19.234], [4.657, 6.617, 19.006], [2.29, 8.03, 21.737], [10.149, 3.722, 15.008], [7.54, 9.15, 22.027], [3.534, 5.034, 14.322], [7.778, 5.698, 11.824], [4.818, 9.474, 14.989], [5.982, 0.883, 15.861], [3.386, 1.474, 18.874], [0.484, 6.451, 15.621], [7.936, 6.665, 16.131], [10.019, 1.365, 13.676], [10.37, 5.461, 12.081], [7.334, 1.405, 19.739], [3.712, 2.606, 16.226], [1.319, 2.814, 17.379], [1.895, 10.272, 14.36], [6.915, 4.414, 15.441], [1.137, 8.55, 15.963], [8.049, 10.405, 16.394], [5.687, 8.809, 11.599], [6.228, 8.481, 16.844], [5.082, 3.312, 14.346]]}, "notes_on_the_results": {"known_limit": "Where our DFT code holds a lanthanide's 4f shell in the core, it uses pslibrary's PAW files with an added f projector. That projector was set by agreement with VASP, so a repeat in VASP isn't wholly independent. "}, "run_times": ["melt and quench of 2 cells with the learned potential PET-MAD, 64 runs (163 atoms): 2,326 to 5,967 s each on 4 vCPUs (AMD EPYC, Intel Xeon).", "r²SCAN relaxation in our DFT code, 128 runs (163 atoms): 181 to 1,067 s each on 16 vCPUs (AMD EPYC, Intel Xeon).", "HSE06 single point in our DFT code, 4 runs (163 atoms): 485 to 1,467 s each on 16 vCPUs (AMD EPYC, Intel Xeon)."]}